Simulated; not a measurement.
{"formula": "TaO(PO4)", "space_group": "P4/n", "property": "Raman spectrum", "method": {"name": "harmonic modes at Γ, from force constants, Born charges and Raman tensors by perturbation theory in r²SCAN, with Placzek's formula for a powder's areas at 532 nm and 300 K, off resonance", "program": "The DFT code, with our own scripts for the modes, their symmetries and their areas", "known_error": "In our tests on 40 insulators, half of 110 measured Raman lines were met within 1.4%, and nine in ten within 7%; the line of largest area was the one that is measured strongest in 8 of 10 crystals (whose spectra we took from memory), and no efficiency was set against a measured one."}, "notes": ["Strongest means of largest area. Widths aren't calculated, and a narrow line may stand taller.", "Only a few kinds of bond are examined in naming a mode's motion, so it may also stretch others.", "The values leave out spin–orbit coupling.", "The remaining notes are on the crystal's structure and ground state.", "In a wide-gap oxide of Ti, V, Nb, Ta, Mo or W, the gap in r²SCAN is typically 0 to 15% below the measured edge of absorption, by our tests."], "caution": "The crystal's structure or ground state is in some doubt; see the notes after the results.", "structure": {"origin_choice": 2, "cell": {"a": 6.447, "c": 3.998}, "sites": [["Ta", "2c", 0.25, 0.25, 0.2677], ["P", "2a", 0.25, 0.75, 0], ["O", "2c", 0.25, 0.25, 0.7206], ["O", "8g", 0.0557, 0.738, 0.7821]], "relaxed_in": "r²SCAN", "starting_structure": "a calculated one from the Materials Project"}, "values": {"lines_allowed_by_symmetry": 15, "strongest_line_cm-1": 670, "strongest_line_percent_of_area": 52, "strongest_line_efficiency_1e-9_per_cm_per_sr": 790, "total_efficiency_1e-9_per_cm_per_sr": 1500, "lines": [{"frequency_cm-1": 43, "symmetry": "Ag", "area_percent_of_strongest": null, "kinetic_energy_and_motion": "O 99%; turns PO₄ groups"}, {"frequency_cm-1": 88, "symmetry": "Eg", "area_percent_of_strongest": 2, "kinetic_energy_and_motion": "Ta 77%, O 18%"}, {"frequency_cm-1": 122, "symmetry": "Ag", "area_percent_of_strongest": 11, "kinetic_energy_and_motion": "Ta 94%"}, {"frequency_cm-1": 161, "symmetry": "Bg", "area_percent_of_strongest": "<1", "kinetic_energy_and_motion": "O 69%, P 31%; shifts PO₄ groups"}, {"frequency_cm-1": 213, "symmetry": "Eg", "area_percent_of_strongest": "<1", "kinetic_energy_and_motion": "O 87%; turns PO₄ groups"}, {"frequency_cm-1": 279, "symmetry": "Eg", "area_percent_of_strongest": 16, "kinetic_energy_and_motion": "O 87%"}, {"frequency_cm-1": 383, "symmetry": "Eg", "area_percent_of_strongest": 3, "kinetic_energy_and_motion": "O 89%"}, {"frequency_cm-1": 460, "symmetry": "Bg", "area_percent_of_strongest": "<1", "kinetic_energy_and_motion": "O 100%; bends PO₄ groups"}, {"frequency_cm-1": 472, "symmetry": "Ag", "area_percent_of_strongest": 37, "kinetic_energy_and_motion": "O 99%; bends PO₄ groups"}, {"frequency_cm-1": 589, "symmetry": "Eg", "area_percent_of_strongest": "<1", "kinetic_energy_and_motion": "O 59%, P 34%; bends PO₄ groups"}, {"frequency_cm-1": 612, "symmetry": "Bg", "area_percent_of_strongest": "<1", "kinetic_energy_and_motion": "O 62%, P 38%; bends PO₄ groups"}, {"frequency_cm-1": 670, "symmetry": "Ag", "area_percent_of_strongest": 100, "kinetic_energy_and_motion": "O 96%; stretches Ta–O"}, {"frequency_cm-1": 1007, "symmetry": "Bg", "area_percent_of_strongest": 19, "kinetic_energy_and_motion": "O 70%, P 30%; stretches P–O antisymmetrically"}, {"frequency_cm-1": 1028, "symmetry": "Eg", "area_percent_of_strongest": 4, "kinetic_energy_and_motion": "O 60%, P 40%; stretches P–O antisymmetrically"}, {"frequency_cm-1": 1119, "symmetry": "Ag", "area_percent_of_strongest": "<1", "kinetic_energy_and_motion": "O 100%; stretches P–O symmetrically"}], "optical_modes_by_where_symmetry_allows_them": {"Raman": "5Ag + 4Bg + 6Eg", "infrared": "5Au + 5Eu", "neither Raman nor infrared": "3Bu"}, "mean_electronic_permittivity": 3.72}, "ground_state": {"method": "r²SCAN", "program": "dft", "energy_above_hull_meV_per_atom": 20, "magnetic_order": "none"}, "notes_on_the_results": {"notes": ["Its lines under 50 cm⁻¹ aren't counted among the strongest, in the shares or in the efficiencies. They lie close to the laser's own line, and their areas go nearly as the inverse square of an unsure frequency. As calculated, and in percent of the strongest line above 50 cm⁻¹, the area is 3 at 43 cm⁻¹.", "In the vibration at 670 cm⁻¹, with the largest move of an atom taken as 0.1 Å, the first-order changes of length include −0.01 to +0.11 Å for Ta–O (1.81 to 1.98 Å long, and changing most at 1.81).", "For the three strongest lines above 50 cm⁻¹, the sites with at least 15% of the kinetic energy are: O1 (92%) in the Ag line at 670 cm⁻¹; O2 (96%) in the Ag line at 472 cm⁻¹; O2 (70%) and P (30%) in the Bg line at 1007 cm⁻¹. An element's sites are numbered in the structure's order.", "A separate calculation of its harmonic spectrum, by frozen waves, found no imaginary mode at its own wavevectors.", "The remaining notes are on the crystal's structure and ground state.", "The crystal lies 20 meV per atom above another structure of this formula, one from the Materials Project in space group Pnma."]}, "run_times": {"this_property": ["r²SCAN DFPT Γ-point phonons, permittivity and Born charges with their ground state (14 atoms, 54 k-points, further k-points of its own for the field's response): 22 s on 16 vCPUs (AMD EPYC).", "r²SCAN DFPT Raman tensors and χ⁽²⁾ with their ground state (14 atoms, 36 k-points, 175-point k-mesh for the density and further k-points of its own for the field's response): 75 s on 16 vCPUs (Intel Xeon).", "Together these used 26 vCPU-minutes."]}}